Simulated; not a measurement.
{"formula": "Sr2Te2S5", "space_group": "P-1", "property": "relaxed structure and formation energy", "method": {"name": "r²SCAN+rVV10", "program": "dft"}, "notes": ["A learned potential took the relaxation's first steps, and DFT finished it. No distortion of lower symmetry was looked for, except any that an order of spins or orbitals brings, so the crystal may be unstable against one.", "The values with spin–orbit coupling rest on a further run, with no atom moved. All the others leave it out.", "The hull is built from a list of measured and predicted phases of these elements, in the same method. Most of those were relaxed by a learned potential and then loosely by DFT, which in a few left the potential's cell as it was.", "A label such as S1 counts that element's sites, in the structure's order.", "The formation energy is relative to fcc Sr (ferromagnetic in r²SCAN+rVV10, unlike the real metal; the moments lower that metal by about 8 meV per Sr atom), trigonal Te and orthorhombic S₈.", "Our list of phases has no other structure of this formula, so none was compared.", "Without spin–orbit coupling, a narrow gap in r²SCAN+rVV10 of a compound of Sb, Te, Hg or Tl can be too wide as well as too narrow."], "caution": "Some of these results are doubtful; see the notes after them.", "structure": {"cell": {"a": 5.747, "b": 5.952, "c": 7.972, "alpha": 66.98, "beta": 79.7, "gamma": 84.4}, "sites": [["Sr", "2i", 0.3224, 0.6337, 0.2281], ["Te", "2i", 0.2268, 0.9337, 0.6986], ["S", "1a", 0, 0, 0], ["S", "2i", 0.196, 0.5766, 0.6333], ["S", "2i", 0.4153, 0.1601, 0.1716]], "relaxed_in": "r²SCAN+rVV10", "before_relaxation": {"source": "a calculated one from the Alexandria database", "space_group": "P-1", "cell": {"a": 5.795, "b": 6.075, "c": 8.039, "alpha": 68.81, "beta": 79.22, "gamma": 84.76}, "sites": [["Sr", "2i", 0.3238, 0.6471, 0.2247], ["Te", "2i", 0.224, 0.9109, 0.7065], ["S", "1a", 0, 0, 0], ["S", "2i", 0.1982, 0.5596, 0.6355], ["S", "2i", 0.414, 0.1694, 0.1734]]}}, "values": {"formation_energy_eV_per_atom": -1.053, "energy_above_hull_meV_per_atom": 86, "cohesive_energy_eV_per_atom": 3.75, "band_gap_eV": 0.69, "gap_is_direct": false, "least_direct_gap_eV": 1.01, "density_g_per_cm3": 3.97, "volume_Å3_per_atom": 27.42, "magnetic_order": "none", "formation_energy_with_spin_orbit_eV_per_atom": -1.05, "band_gap_with_spin_orbit_eV": 0.7, "least_direct_gap_with_spin_orbit_eV": 1.01, "dimensions_of_bonding": 3, "is_polar": false, "nearest_neighbours_Å": {"Te–S": 2.39, "Sr–S": 2.97}, "neighbours": {"Sr": "7 S at 2.97 to 3.18 Å", "Te": "3 S (1 at 2.39, 1 at 2.41 and 1 at 2.67 Å)", "S1": "2 Te at 2.67 Å (180° apart) and 2 Sr at 2.97 Å", "S2": "1 Te at 2.41 Å and 3 Sr (1 at 3.07, 1 at 3.13 and 1 at 3.18 Å)", "S3": "1 Te at 2.39 Å and 3 Sr (1 at 3.01, 1 at 3.07 and 1 at 3.08 Å)"}, "lowest_mixture_of_other_formulas": [{"formula": "SrTeS3", "space_group": "P2_12_12_1", "share_of_atoms": 0.833, "formation_energy_eV_per_atom": -1.035, "structure_is_by_analogy": true}, {"formula": "SrS", "space_group": "Fm-3m", "share_of_atoms": 0.111, "formation_energy_eV_per_atom": -2.489, "structure_is_from": "the Materials Project"}, {"formula": "Te", "share_of_atoms": 0.056}], "energy_above_that_mixture_meV_per_atom": 86}, "notes_on_the_results": {"notes": ["With a gap as narrow as this crystal's, r²SCAN+rVV10 can put the wrong valley lowest, as it does in Ge.", "Through its 7 S, Sr shares edges with 4 Sr and 2 Te, and corners with 5 Sr and 4 Te. Through its 3 S, Te shares edges with 2 Sr, and corners with 4 Sr and 1 Te (Te–S–Te 180°).", "No moments survive from a start with parallel spins.", "The band gap is indirect, from a point near k = (−0.42, 0.15, 0.25) to the zone-boundary point k = (0, 0.5, 0.5). The least direct gap lies at a point near k = (−0.4, 0.52, 0.24). Here k is in the reciprocal axes of the conventional cell."], "on_the_method": {"known_error": "On compounds with a large volume per atom in our tests, it missed measured formation enthalpies by 0.06 eV per atom and volumes by 1.7% on average. Its competing phases and elements may have used any of our builds. Put on one zero, their energies agreed within 0.13 meV per atom in nine of ten, but about one magnetic run in fifty ended in another state."}}, "run_times": {"relaxation_and_ground_state": ["The learned potential PET-MAD, first guess at the structure, which DFT may not use (9 atoms): 17 s on 4 vCPUs (AMD EPYC).", "r²SCAN+rVV10 single point, 2 runs (9 atoms): 6 s (45 k-points, spin-polarised) and 8 s (196 k-points) on 16 vCPUs (AMD EPYC).", "r²SCAN+rVV10 single point (9 atoms, 60 k-points): 10 s on 4 vCPUs (AMD EPYC).", "r²SCAN+rVV10 relaxation (9 atoms, 90 k-points, 8 steps): 14 s on 16 vCPUs (AMD EPYC).", "r²SCAN+rVV10 single point with band energies, 3 runs (9 atoms, 96 k-points): from 7 s (bands at 52 k-points) to 12 s (bands at 276 k-points) on 16 vCPUs (AMD EPYC), summing to 26 s.", "r²SCAN+rVV10+SOC single point with band energies (9 atoms, 60 k-points, bands at 15 k-points): 11 s on 16 vCPUs (AMD EPYC).", "Together these used 19 vCPU-minutes."]}}